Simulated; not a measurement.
{"title": "A matched pair for the selective deposition of Mo: MoO₂(acac)₂, with no inhibitor, on Mo(110) and on HfO₂", "precursor": "MoO₂(acac)₂ [bis(acetylacetonato)dioxomolybdenum]", "co-reactant": "H₂ [hydrogen]", "series": ["Selective deposition: each precursor, with no inhibitor, on two surfaces. The first is bare Mo(110), and the second is amorphous HfO₂ with 6.7 OH per nm²", "Selective deposition: MoO₂(acac)₂ [bis(acetylacetonato)dioxomolybdenum], with no inhibitor, on two surfaces. The first is bare Mo(110), and the second is each member in turn"], "method": "Plane-wave PAW DFT, on periodic slabs. Learned potentials quenched any glass and proposed the poses and paths, and r²SCAN+rVV10 refined the lowest, so it gives the structures, bond lengths and charges. The other functionals' energies are single points on those structures, with hybrids only where the slab has a gap. A lower pose or path may exist, and only a few sorts of first reaction were searched.", "known_errors": "Such calculations failed our test of whether they predict a measured selectivity. A kinetic rule, which we fixed beforehand, turned their energies into a call of growth on one surface, on the other, or with no selectivity. It was right for 22 of 50 published cases (44%), where always saying “no selectivity” is right for 25. Of the 25 selective cases it got 6 and had 3 backwards, and it called 9 of the other 25 selective. Where all the functionals agreed it was right for 19 of 38. On 24 further cases it got 11, as does that same guess. This tests the slabs, the energies and that rule together, and says nothing of any one energy's accuracy. The simpler comparisons of rates that are given here weren't tested themselves, and neither they nor the methods' agreement should be read as a forecast of whether or where a film grows. Each surface is one small, ideal patch, which is taken to stay as it is. A rate is that of the most reactive site that was found, however scarce, so a face with few such sites can seem as reactive as one with many. Steps, grain boundaries, dirt, later reactions, the precursor's decomposition in the gas and the growth of nuclei are left out, so a ratio of first steps' rates isn't a film's selectivity. This method's transition states missed our check against measurements: r²SCAN+rVV10 put 18 of 19, mostly of small molecules on silicon and metals, lower against the gas than experiments do, and was off by 0.38 eV on average (76% of their mean size, or 3.7 decades in a rate at 250 °C), and rev-vdW-DF2 by 0.30 eV (59%). A second check judged r²SCAN+rVV10's mean errors by pass marks that we fixed beforehand. Its measurements are mostly of small molecules, and its desorptions mostly of weakly bound ones, near 200 K. The 55 free-energy barriers to desorption from metals were 22% off, mostly too high, which passes, but is no better than guessing one value for all (rev-vdW-DF2 was 30% off, mostly too low, and misses). Without Au and Ag r²SCAN+rVV10's error is 32%, which would miss. The 31 on bare oxides and graphite were 18% off, which passes (rev-vdW-DF2 was 29% off, and misses). The 20 prefactors of desorption were 1.5 decades off, mostly too high, which only just passes, but is no better than guessing one value for all. The 16 free-energy barriers to a first reaction on metals were 26% off, mostly too low, which misses (rev-vdW-DF2 was 26% off, mostly too low, and misses). The 14 free-energy barriers to a layer's decomposition on metals were 51% off, mostly too high, which misses, and is no better than guessing one value for all (rev-vdW-DF2 was 50% off, and misses). The worst was four times too high, in a perfect layer that left its fragments no free site, and 3 more layers gave no value. The 10 chances that a precursor reacts at a collision were 4.2 decades off, too high in 8, which misses, and is no better than guessing one value for all (rev-vdW-DF2 was 4.0 decades off, too high in 8, and misses). About half of those references are our estimates from the dose that saturates a face, whereas the calculation is for its best site. The 12 chances that H₂ or CH₄ reacts at a collision with a metal were 1.6 decades off, too high in 12, which passes (rev-vdW-DF2 was 1.0 decades off, too high in 10, and passes). The 43 full layers' densities were 27% off, which misses. On metals the outcome was right for 42 of 43 molecules that react on heating, and 18 of 27 that leave whole, which misses. Another 5 of its slowest cases hadn't ended. No rate was checked for a precursor of Mo, Ru or Hf, on a native oxide, or for any precursor on a layer.", "definitions": "Energies are electronic ones, in eV, with no zero-point term. A binding energy, a top and a reaction energy count from the surface and the molecule apart, and are negative where they lie lower. A reaction's top is its highest saddle, or what stands in for one, and its products may lie higher still. Its barrier is that top above the whole molecule's bound state, as it's given. No barrier was searched between that state and the gas or a path's start, so the desorption barrier is taken as the binding's size. A reaction's values are those of the site where its path was followed, and its product may lie lower at another. A table of the fastest reaction's rates takes each method's own fastest at each temperature. A star marks what is bound to the surface, and ·H a molecule or ligand that has taken up a hydrogen.", "rates": {"about": "Rates are by transition-state theory, from each named method's energies on r²SCAN+rVV10's structures, with a value for each temperature. The spread is the range of the methods' logarithms. rev-vdW-DF2 and optB88-vdW are close kin, so their agreement shows little. Gases are ideal, with their translation, rigid rotation, symmetry number and spin. Calculated vibrations are r²SCAN+rVV10's harmonic ones, of the whole molecule and of the surface's light atoms that it engages. A small imaginary one counts as real, and any under 50 cm⁻¹ is raised to that. Estimated vibrations come from a rule of ours, which turns a gas's rigid motions into soft vibrations and is fitted to calculated ones, so their prefactors are only typical ones. On 919 calculated states, most of them outside that fit, it misses the free energy's thermal part by 12% on average (about 13-fold in a rate at 280 °C), and by far more with bulky ligands, so it's shifted to match a like calculated state where there is one. Where H₂ meets a precursor's fragment, the estimate for a top or an added product is instead the median of the like calculated ones, which misses those by 7% on average. Every site is taken to cover 0.2 nm², to match the calculated one, to ignore its neighbours and to trap each molecule that strikes it while it's empty. Desorption follows from that by detailed balance. “At once” marks a constant over kT/h, about 10¹³ s⁻¹, where this theory fails and no spread is given. A reaction's rate is how fast an unreacted site is converted for good, if that were its only reaction. A product can fall back until its by-product leaves, or until a further step uses it up, which is assumed to take a second. Only the time that a site spends unreacted is counted, so a rate can exceed that step's. An H atom that splits off an arriving molecule on a metal is assumed not to return. The rate includes the wait for a molecule, so it can't exceed the collisions, and methods that all reach that limit may still differ on the barrier. Tunnelling, other conformers and a weakly bound molecule's free gliding are left out, so the spread isn't the whole error. These are single steps on an ideal face, and not rates of growth.", "celsius": [150, 250, 350], "pressures_Pa": {"co-reactant": 100}}, "surfaces": {"Mo(110)": {"is": "bare Mo(110)", "work_function_eV": {"r²SCAN+rVV10": 4.75}}, "HfO₂": {"is": "amorphous HfO₂ with 6.7 OH per nm²", "note": "This is one patch of 1.2 nm² of one glass, whose sites differ from each other and from other patches'.", "slab's_band_edges_from_the_vacuum_eV": {"r²SCAN+rVV10": {"highest_filled": -5.68, "lowest_empty": -1.39}, "HSE06-D3(BJ)": {"highest_filled": -6.37, "lowest_empty": -1.07}}}}, "precursor_on_the_clean_surfaces": {"Mo(110)": {"cell": "1.54 nm², 88 atoms before the gas, 3×3 k-points and 540 eV", "doubts": ["Some of these results are doubtful; see the notes after them."], "whole_molecule": {"held_by": "3 bonds between its Mo and the face's Mo, 7 bonds between its O and the face's Mo and 4 bonds between its C and the face's Mo", "shortest_distances_Å": {"its Mo to the face's Mo": 2.65, "its O to the face's Mo": 2.0, "its C to the face's Mo": 2.25}, "its_most_stretched_bond": "Mo–O, by 22%", "bader_charge_of_the_bound_molecule_e": -2.66, "binding_energy_eV": {"r²SCAN+rVV10": -6.31, "rev-vdW-DF2": -5.73, "optB88-vdW": -5.69, "spread": "0.62 eV (10%)"}, "vibrations": "calculated", "desorption": {"log10_prefactor_per_second_at_250_C": 22.5, "log10_rate_constant_per_second": {"r²SCAN+rVV10": [-52.9, -38.5, -28.7], "rev-vdW-DF2": [-46.1, -32.9, -24.1], "optB88-vdW": [-45.5, -32.5, -23.7], "spread": [7.4, 6.0, 5.0]}}}, "fastest_reaction_by_r²SCAN+rVV10_at_250_C": {"equation": "MoO₂(acac)₂ → C₁₀H₁₃MoO₆* + H*, by C–H scission", "doubts": ["Some of these results are doubtful; see the notes after them."], "sort": "scission of one of its C–H bonds", "lengths_at_its_top_Å": {"C–H, parting": 1.47}, "bader_charge_of_the_gas's_atoms_at_its_end_e": -3.12, "barrier_eV": "Its top lies below the bound state that is given.", "reaction_energy_eV": {"r²SCAN+rVV10": -7.45, "rev-vdW-DF2": -6.67, "optB88-vdW": -6.62, "spread": "0.83 eV (11%)"}, "vibrations": "calculated", "notes_on_the_results": {"doubts": ["Its reaction energy is that of a lower form of the product, to which no way was calculated."]}}, "log10_rate_of_the_fastest_reaction_per_site_per_second": {"r²SCAN+rVV10": [4.2], "rev-vdW-DF2": [4.2], "optB88-vdW": [4.2]}, "other_reactions": [{"equation": "MoO₂(acac)₂ → MoO(acac)₂* + O*", "doubts": ["Some of these results are doubtful; see the notes after them."], "r²SCAN+rVV10": {"reaction_energy_eV": -7.48}, "notes_on_the_results": {"doubts": ["Another proposed path, which might be lower, came to nothing in DFT.", "Its top has no imaginary vibration among the atoms that were moved, so it's very flat, or needs more of the face to move.", "One of its bonds parts where no saddle was located, so its saddle is that of another stage.", "In its product's settled form a further bond (Mo–O) is 33% longer than in the gas, and so has all but parted.", "Its reaction energy is that of a lower form of the product, to which no way was calculated."]}}], "notes_on_the_results": {"doubts": ["The bound molecule has a bond far longer than in the gas (Mo–O, by 22%), so it's only loosely called whole.", "One of its paths starts from a minimum at about -6.7 eV in r²SCAN+rVV10, which lies below the bound molecule but wasn't counted as whole. A molecule that settles there is held more firmly, and may face higher barriers, than is given."]}}, "HfO₂": {"cell": "2.39 nm², 210 atoms before the gas, 1×1 k-points and 540 eV", "doubts": ["Some of these results are doubtful; see the notes after them."], "whole_molecule": {"held_by": "2 bonds between its O and the face's Hf", "shortest_distances_Å": {"its O to the face's Hf": 2.32}, "bader_charge_of_the_bound_molecule_e": 0.0, "binding_energy_eV": {"r²SCAN+rVV10": -2.13, "rev-vdW-DF2": -1.71, "optB88-vdW": -2.16, "HSE06-D3(BJ)": -2.21, "ωB97M-V": -2.11, "spread": "0.50 eV (23%)"}, "vibrations": "calculated", "desorption": {"log10_prefactor_per_second_at_250_C": 20.5, "log10_rate_constant_per_second": {"r²SCAN+rVV10": [-3.7, 0.9, 4.0], "rev-vdW-DF2": [1.2, 4.9, 7.4], "optB88-vdW": [0.6, 3.8], "HSE06-D3(BJ)": [-4.8, 0.1, 3.3], "ωB97M-V": [-3.5, 1.1, 4.2]}}}, "fastest_reaction_by_r²SCAN+rVV10_at_250_C": {"equation": "O–H* + MoO₂(acac)₂ → O–MoO₂(acac)* + Hacac", "sort": "exchange of its acac with the face's O–H", "lengths_at_its_top_Å": {"O–H, parting": 1.16, "H–O, forming": 1.26, "Mo–O, forming": 1.92}, "barrier_eV": {"r²SCAN+rVV10": 0.8, "rev-vdW-DF2": 0.72, "optB88-vdW": 0.84, "HSE06-D3(BJ)": 0.65, "ωB97M-V": 0.92, "spread": "0.27 eV (34%)"}, "reaction_energy_with_the_by_product_in_the_gas_eV": {"r²SCAN+rVV10": -0.66, "rev-vdW-DF2": -0.52, "optB88-vdW": -0.6, "HSE06-D3(BJ)": -0.91, "ωB97M-V": -0.53, "spread": "0.39 eV (59%)"}, "desorption_barrier_of_the_by_product_eV": {"rev-vdW-DF2": 0.95, "optB88-vdW": 1.21, "HSE06-D3(BJ)": 1.17, "ωB97M-V": 1.23}, "vibrations": "calculated", "log10_prefactor_per_second_at_250_C": 13.0}, "log10_rate_of_the_fastest_reaction_per_site_per_second": {"rev-vdW-DF2": [4.0], "optB88-vdW": [1.5, 4.0], "HSE06-D3(BJ)": [4.0], "ωB97M-V": [1.2, 4.0]}, "other_reactions": [{"equation": "MoO₂(acac)₂ → MoO₂(acac)* + acac* (one of its paths)", "doubts": ["Some of these results are doubtful; see the notes after them."], "r²SCAN+rVV10": {"reaction_energy_eV": -1.49}, "notes_on_the_results": {"doubts": ["At 250 °C its product mostly falls back.", "One of its bonds parts where no saddle was located, so its saddle is that of another stage.", "Its saddle is very loose, or another motion's.", "Its reaction energy is that of a lower form of the product, to which no way was calculated."]}}, {"equation": "MoO₂(acac)₂ → MoO₂(acac)* + acac* (one of its paths)", "r²SCAN+rVV10": {"reaction_energy_eV": -2.09}, "notes_on_the_results": {"doubts": ["No path was found."]}}, {"equation": "O–H* + MoO₂(acac)₂ → O–MoO(OH)(acac)₂* (one of its paths)", "doubts": ["Some of these results are doubtful; see the notes after them."], "r²SCAN+rVV10": {"reaction_energy_eV": -0.77}, "notes_on_the_results": {"doubts": ["At 250 °C its product mostly falls back.", "Another proposed path, which might be lower, came to nothing in DFT.", "Its saddle is very loose, or another motion's."]}}, {"equation": "O–H* + MoO₂(acac)₂ → O–MoO(OH)(acac)₂* (one of its paths)", "doubts": ["Some of these results are doubtful; see the notes after them."], "r²SCAN+rVV10": {"reaction_energy_eV": -1.17}, "notes_on_the_results": {"doubts": ["Its saddle is that of one stage of the reaction, and wasn't joined to the reactants and the product, so a higher one may lie on the way."]}}], "notes_on_the_results": {"doubts": ["D3's coefficients for Mo switch near these structures, by a step of about 0.11 eV for each such atom, so HSE06-D3(BJ)'s values are less sure."]}}}, "co_reactant_on_the_clean_surface": {"Mo(110)": {"cell": "1.12 nm², 64 atoms before the gas, 3×3 k-points and 510 eV", "whole_molecule": {"held_by": "2 bonds between its H and the face's Mo", "shortest_distances_Å": {"its H to the face's Mo": 1.88}, "its_most_stretched_bond": "H–H, by 17%", "bader_charge_of_the_bound_molecule_e": -0.17, "binding_energy_eV": {"r²SCAN+rVV10": -0.5, "rev-vdW-DF2": -0.4, "optB88-vdW": -0.35, "spread": "0.15 eV (30%)"}, "vibrations": "calculated", "desorption": {"log10_prefactor_per_second_at_250_C": 14.5, "log10_rate_constant_per_second": {"r²SCAN+rVV10": [9.2, 10.2, 10.9], "rev-vdW-DF2": [10.3, 11.1, 11.7], "optB88-vdW": [10.9, 11.6, 12.1], "spread": [1.7, 1.4, 1.2]}}}, "fastest_reaction_by_r²SCAN+rVV10_at_250_C": {"equation": "H₂ → H* + H*", "sort": "scission of its H–H bond", "lengths_at_its_top_Å": {"H–H, parting": 1.06}, "bader_charge_of_the_gas's_atoms_at_its_end_e": -0.98, "barrier_eV": {"r²SCAN+rVV10": 0.05, "rev-vdW-DF2": 0.07, "optB88-vdW": 0.08, "spread": "0.03 eV"}, "top_eV": {"r²SCAN+rVV10": -0.45, "rev-vdW-DF2": -0.34, "optB88-vdW": -0.27, "spread": "0.18 eV (40%)"}, "reaction_energy_eV": {"r²SCAN+rVV10": -1.62, "rev-vdW-DF2": -1.41}, "vibrations": "calculated"}, "log10_rate_of_the_fastest_reaction_per_site_per_second": {"r²SCAN+rVV10": [6.3, 6.2, 6.2], "rev-vdW-DF2": [6.3, 6.2, 6.1], "optB88-vdW": [6.2, 6.2, 6.1], "spread": [0.1, 0.0, 0.1]}}}, "co_reactant_on_what_the_precursor_leaves_at_250_C": {"HfO₂": {"the_fragment": "It's the product of O–H* + MoO₂(acac)₂ → O–MoO₂(acac)* + Hacac. The fragment is taken as given. By r²SCAN+rVV10 at 250 °C and 10 Pa it forms at 10^4.1 s⁻¹ for each site. That first reaction has doubts of its own. An atom that is called the face's may be the fragment's.", "cell": "2.39 nm², 226 atoms before the gas, 1×1 k-points and 540 eV", "doubts": ["Some of these results are doubtful; see the notes after them."], "whole_molecule": {"held_by": "no bond or hydrogen bond, going by distances", "shortest_distances_Å": {"its H to the face's H": 2.17}, "bader_charge_of_the_bound_molecule_e": 0.0, "binding_energy_eV": {"r²SCAN+rVV10": -0.11, "rev-vdW-DF2": -0.11, "optB88-vdW": -0.14, "HSE06-D3(BJ)": -0.14, "ωB97M-V": -0.13, "spread": "0.03 eV (27%)"}, "vibrations": "calculated", "desorption": {"log10_prefactor_per_second_at_250_C": 13.1, "log10_rate_constant_per_second": {"r²SCAN+rVV10": [12.9, 12.9, 12.9], "rev-vdW-DF2": [12.9, 12.9], "optB88-vdW": [12.5, 12.6, 12.7], "HSE06-D3(BJ)": [12.5, 12.6, 12.7], "ωB97M-V": [12.7]}}}, "fastest_reaction_by_r²SCAN+rVV10_at_250_C": {"equation": "MoO₂(acac)* + H₂ → MoHO₂* + Hacac", "sort": "transfer of its hydrogen to the fragment's acac", "lengths_at_its_top_Å": {"H–H, parting": 0.92, "Mo–H, forming": 1.91}, "desorption_barrier_of_the_by_product_eV": {"r²SCAN+rVV10": 0.92, "rev-vdW-DF2": 0.67, "optB88-vdW": 0.91, "HSE06-D3(BJ)": 0.82, "ωB97M-V": 0.91, "spread": "0.25 eV (27%)"}, "vibrations": "calculated", "log10_prefactor_per_second_at_250_C": 10.7}, "other_reactions": [{"equation": "MoO₂(acac)* + H₂ → MoHO(OH)(acac)*", "r²SCAN+rVV10": {"reaction_energy_eV": 0.96}, "notes_on_the_results": {"doubts": ["At 250 °C its product mostly falls back."]}}], "notes_on_the_results": {"doubts": ["D3's coefficients for Mo switch near these structures, by a step of about 0.11 eV for each such atom, so HSE06-D3(BJ)'s values are less sure."]}}}, "comparison": {"about": "These are calculated steps on ideal slabs, and no forecast of whether or where a film grows, even where the methods agree. A rule that we built on such steps called 22 of 50 published cases of selective deposition rightly (44%), where always saying “no selectivity” gets 25. What follows comes from the same states as the rates above. The precursor's uptake is how often an empty site gains it for at least a second. Where the bound molecule stays that long, every collision is assumed to count, less any that a calculated saddle before that state turns back. Otherwise it's the collisions times the chance of its likeliest reaction that leaves its central atom there. It has a range where a product can fall back or carry that atom off, or where the whole molecule, if it ignored its neighbours, would fill most sites but leaves within a second, as the further step that uses that state up takes a second or no time. Where r²SCAN+rVV10 has a by-product leave within that second, its calculated exit is the further step, and gives no range.", "log10_of_the_precursor's_uptake_on_Mo(110)_over_that_on_HfO₂": {"r²SCAN+rVV10": [0.0, 0.0, 0.0], "rev-vdW-DF2": [0.0, 0.0], "optB88-vdW": [0.0, 0.0, 0.0]}, "at_250_C": "By r²SCAN+rVV10, on Mo(110) the precursor binds by 6.3 eV and stays, and is assumed to be taken up at every collision, which is an upper limit, as any barrier on its way in is left out. On Mo(110) its bound state already has a bond far longer than in the gas, and so is partly reacted. On HfO₂ the precursor is taken up by reacting (O–H* + MoO₂(acac)₂ → O–MoO₂(acac)* + Hacac), at about 10^4 s⁻¹. On HfO₂ part of that reaction's way has no calculated top, so the rate may be too high. Its calculated uptake is within tenfold on the two by all 3 methods. It's over 1 s⁻¹ on both by all 3 methods."}, "run_times": {"about": "Measured hours of all the calculations that this pair draws on, most of which other records share. A card is a GPU.", "programs": ["dft", "dft", "PET-MAD-S 1.6.0", "dft-python", "simple-dftd3 1.7"], "r²SCAN+rVV10": {"core_hours": 3174.31}, "rev-vdW-DF2": {"core_hours": 153.99}, "optB88-vdW": {"core_hours": 138.21}, "HSE06-D3(BJ)": {"core_hours": 461.53, "card_hours": 0.01}, "ωB97M-V": {"core_hours": 1920.53, "card_hours": 0.04}, "searches, and other runs": {"core_hours": 1168.08, "card_hours": 0.34}}}